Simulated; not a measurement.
{"formula": "BaSr2TiO5", "space_group": "Immm", "property": "electronic permittivity and Born charges", "method": {"name": "HSE06 perturbation theory, with the ions held, on the structure from r²SCAN", "program": "dft", "known_error": "In our tests of HSE06 on 19 crystals without moments, the electronic permittivity was typically 2% from the measured one, and at worst 35% too low."}, "notes": ["The indices and the reflectance, at normal incidence, hold well below the gap and above the vibrations, and the polarisability is by Clausius and Mossotti's relation. A single permittivity is a mean over directions, and the single index and the reflectance follow from the mean electronic permittivity. The principal indices are listed lowest first, and the birefringence is their spread.", "Tensors have x along a and y in the plane of a and b, and a Born tensor is that of the atom at its site's listed position, with a row for each direction of the field. An element's sites are numbered in the structure's order.", "The structure's stability wasn't tested in HSE06.", "The remaining notes are on the crystal's structure and ground state.", "In a wide-gap oxide of Ti, V, Nb, Ta, Mo or W, the gap in r²SCAN is typically 0 to 15% below the measured edge of absorption, by our tests."], "caution": "Some of these results are doubtful; see the notes after them.", "structure": {"cell": {"a": 3.878, "b": 5.987, "c": 11.74}, "sites": [["Ba", "2a", 0, 0, 0], ["Sr", "4j", 0.5, 0, 0.2863], ["Ti", "2c", 0.5, 0.5, 0], ["O", "2d", 0.5, 0, 0.5], ["O", "8l", 0, 0.2309, 0.376]], "relaxed_in": "r²SCAN", "starting_structure": "a calculated one from the Alexandria database"}, "values": {"electronic_permittivity": 4.01, "refractive_index": 2.0, "principal_refractive_indices": [1.985, 1.986, 2.04], "birefringence": 0.055, "reflectance_below_the_gap": 0.112, "electronic_polarisability_Å3_per_formula_unit": 16.3, "electronic_permittivity_tensor": [[4.16, 0, 0], [0, 3.94, 0], [0, 0, 3.94]], "born_charges_e": [{"site": "Ba", "mean": 2.72, "tensor": [[2.94, 0, 0], [0, 3.39, 0], [0, 0, 1.85]]}, {"site": "Sr", "mean": 2.46, "tensor": [[2.23, 0, 0], [0, 2.16, 0], [0, 0, 2.98]]}, {"site": "Ti", "mean": 5.63, "tensor": [[6.7, 0, 0], [0, 5.02, 0], [0, 0, 5.16]]}, {"site": "O1", "mean": -2.93, "tensor": [[-5.42, 0, 0], [0, -1.6, 0], [0, 0, -1.78]]}, {"site": "O2", "mean": -2.58, "tensor": [[-2.17, 0, 0], [0, -2.78, 0.81], [0, 0.76, -2.8]]}]}, "ground_state": {"method": "r²SCAN", "program": "dft", "energy_above_hull_meV_per_atom": 29, "magnetic_order": "none"}, "notes_on_the_results": {"notes": ["Those differ slightly, which adds to the error of any difference between the runs, and can by itself fail a check.", "The field's first k-mesh was too coarse, so HSE06's response is from a finer one."]}, "run_times": {"this_property": ["HSE06 single point (9 atoms, 16 k-points): 8 s on 16 vCPUs (Intel Xeon).", "HSE06 DFPT permittivity and Born charges with their ground state (9 atoms, 16 k-points): 5.5 min on 16 vCPUs (Intel Xeon).", "HSE06 DFPT permittivity and Born charges with their ground state (9 atoms, 72 k-points, further k-points of its own for the field's response): 1.8 min on 16 vCPUs (Intel Xeon).", "Together these used 2.0 vCPU-hours."]}}